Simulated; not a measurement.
{"formula": "Ag2CrF6", "space_group": "P4_2/mnm", "property": "magnetic ordering temperature, exchange couplings and magnons", "method": {"name": "r²SCAN linear response, with a classical Monte Carlo", "program": "The DFT code and UppASD 6.0.2"}, "notes": ["The spins are turned slightly, with all the electrons free to relax, and the energy is mapped on E = −Σ J e·e over pairs of unit vectors, so a positive J favours parallel spins.", "The response leaves out the U with which the crystal was relaxed.", "The Curie–Weiss temperature is much rougher than an ordering temperature, and can have the wrong sign where couplings compete.", "A coupling's neighbours are the number of such pairs that an atom of its first site has, on average.", "The remaining notes are on the crystal's structure and ground state.", "r²SCAN+U can choose the wrong magnetic order, or give one to a crystal that really has none."], "caution": "Some of these results are doubtful; see the notes after them.", "values": {"curie_temperature_K": 152, "mean_field_temperature_K": 180, "curie_weiss_temperature_K": 180, "model_keeps_the_order": true, "magnon_bandwidth_meV": 60, "spin_wave_stiffness_meV_Å2": 330, "exchange_stiffness_pJ_per_m": 2.1, "mean_spins_with_what_they_induce_μB": {"Cr": 2.0}, "chief_couplings": [{"pair": "Cr–Cr", "distance_Å": 4.98, "neighbours": 4, "J_meV": 2.38}, {"pair": "Cr–Cr", "distance_Å": 6.2, "neighbours": 8, "J_meV": 3.29}, {"pair": "Cr–Cr", "distance_Å": 7.04, "neighbours": 2, "J_meV": 1.87}, {"pair": "Cr–Cr", "distance_Å": 7.04, "neighbours": 2, "J_meV": 1.37}, {"pair": "Cr–Cr", "distance_Å": 9.38, "neighbours": 16, "J_meV": 0.17}]}, "structure": {"cell": {"a": 4.976, "c": 10.218}, "sites": [["Ag", "4e", 0, 0, 0.3383], ["Cr", "2a", 0, 0, 0], ["F", "4f", 0.2669, 0.2669, 0], ["F", "8j", 0.3185, 0.3185, 0.3612]], "relaxed_in": "r²SCAN+U (U = 1 eV on Cr)", "starting_structure": "a calculated one from the Open Quantum Materials Database"}, "ground_state": {"method": "r²SCAN+U", "program": "dft", "energy_above_hull_meV_per_atom": 17, "magnetic_order": "ferrimagnetic"}, "notes_on_the_results": {"notes": ["An oxide or a halide without a gap is often a false metal, whose couplings can be far from the real crystal's.", "In this calculation it is a metal. The moment on Ag (0.24 μB) counts as induced, and not as a spin. Induced moments are by Hirshfeld's partitioning.", "All of one atom's couplings add up to: Cr +46.4 meV. The model fades them out between 12 and 24 Å, and each sum is of the faded ones, though the chief couplings are given whole.", "In the model this order is stable against every small turn, so no spiral, canting or other order lies lower.", "The magnons are from linear spin-wave theory without anisotropy. Their stiffness is the geometric mean of three principal values that run from 300 to 410 meV Å². The higher magnons would be broadened by the electrons' spin flips.", "The response is on a k-mesh of 432 points, with a smearing of 0.1 eV.", "A metal's distant couplings converge slowly. In our test on 142 metals of up to 16 atoms, by the force theorem, a k-mesh 1.5 times as fine, with the couplings faded out by 36 Å, changed the mean-field temperature by a median 1%. It changed those stiffnesses and magnon speeds that we would give as values by a median 3%, and one in ten by over 14%, and it reversed the order's stability against small turns in 9 of the metals.", "The remaining notes are on the crystal's structure and ground state.", "The crystal comes out as a metal with its U, which suits insulators: a U favours moments, and an order of charges or orbitals that would open a gap can be missed."]}, "run_times": {"this_property": ["r²SCAN single point (18 atoms, 64 k-points, spin-polarised, light settings): 50 s on 4 vCPUs (Intel Xeon).", "r²SCAN single point with exchange couplings (18 atoms, 432 k-points, spin-polarised): 7.0 min on 8 vCPUs (Intel Xeon).", "UppASD, classical Heisenberg Monte Carlo temperature scan with the model's ground state and spin waves (2 spins and 456 couplings per cell, supercells of some thousands of spins): 3.5 min on 2 vCPUs (AMD EPYC).", "Together these used 66 vCPU-minutes."]}}